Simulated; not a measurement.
{"formula": "CrPaO5", "space_group": "C2", "property": "relaxed structure and formation energy", "method": {"name": "r²SCAN", "program": "dft", "known_error": "On compounds of Pa to Cm in our tests, with or without rVV10, it missed over 50 measured formation enthalpies by 0.07 to 0.08 eV per atom and 147 volumes by 2.2% on average. Its competing phases and elements may have used any of our builds. Put on one zero, their energies agreed within 0.13 meV per atom in nine of ten, but about one magnetic run in fifty ended in another state."}, "notes": ["A learned potential took the relaxation's first steps, and DFT finished it. No distortion of lower symmetry was looked for, except any that an order of spins or orbitals brings, so the crystal may be unstable against one.", "The values with spin–orbit coupling rest on a further run, with no atom moved and the spins started along c. All the others leave it out. With Pa to Cm we haven't tested the coupling's effect on the formation energy against measurement, and it can differ much between functionals and between programs.", "The hull is built from a list of measured and predicted phases of these elements, in the same method. Most of those were relaxed by a learned potential and then loosely by DFT, which in a few left the potential's cell as it was.", "In our tests the cohesive energies of 22 transition metals missed by 0.4 eV per atom on average, and a compound carries its elements' errors in proportion.", "In our tests the cohesive energies of Th to Cm missed by up to 1 eV per atom.", "A label such as Pa1 counts that element's sites, in the structure's order.", "Our list of phases has no other structure of this formula, so none was compared.", "Few compounds of Pa have been made, so a missing competing phase is likelier than usual.", "Protactinium has no stable isotope, so this crystal is radioactive.", "Its gap is called direct or indirect in the zone of the magnetic cell, which is twice as large as the crystal's primitive cell and folds its bands.", "r²SCAN can choose the wrong magnetic order, or give one to a crystal that really has none."], "caution": "Some of these results are doubtful; see the notes after them.", "values": {"formation_energy_eV_per_atom": -2.735, "energy_above_hull_meV_per_atom": 146, "cohesive_energy_eV_per_atom": 6.17, "band_gap_eV": 0.71, "gap_is_direct": false, "least_direct_gap_eV": 0.74, "density_g_per_cm3": 6.74, "volume_Å3_per_atom": 12.78, "magnetic_order": "antiferromagnetic", "kind_of_order_is_decided_in_this_method": false, "net_moment_μB_per_formula_unit": 0.0, "formation_energy_with_spin_orbit_eV_per_atom": -2.752, "band_gap_with_spin_orbit_eV": 0.68, "dimensions_of_bonding": 3, "is_polar": true, "nearest_neighbours_Å": {"Cr–O": 1.73, "Pa–O": 2.14}, "neighbours": {"Cr": "6 O at 1.73 to 2.09 Å [CrO₆ octahedron, uneven bonds, angles 80 to 99°]", "Pa1 and Pa2": "7 O at 2.14 to 2.38 Å [distorted PaO₇ pentagonal bipyramid]", "O1 and O2": "2 Cr at 1.90 to 1.91 Å (145 to 148° apart) and 1 Pa at 2.26 to 2.30 Å", "O3": "1 Cr at 1.81 Å and 2 Pa at 2.25 and 2.38 Å", "O4": "1 Cr at 2.09 Å and 2 Pa at 2.14 and 2.25 Å", "O5 and O6": "1 Cr at 1.73 to 1.75 Å and 1 Pa at 2.15 to 2.18 Å"}, "shortest_distances_of_other_pairs_Å": {"Cr–Pa": 3.34, "Cr–Cr": 3.62, "Pa–Pa": 3.7}, "lowest_mixture_of_other_formulas": [{"formula": "Pa2O5", "space_group": "R-3m", "share_of_atoms": 0.5, "formation_energy_eV_per_atom": -3.848, "structure_is_from": "our own calculations"}, {"formula": "Cr5O12", "space_group": "Pbcn", "share_of_atoms": 0.486, "formation_energy_eV_per_atom": -1.969, "structure_is_from": "the Materials Project"}, {"formula": "O2", "space_group": "C2/m", "share_of_atoms": 0.014, "formation_energy_eV_per_atom": -0.028, "structure_is_from": "the Materials Project"}], "energy_above_that_mixture_meV_per_atom": 146}, "structure": {"cell": {"a": 8.561, "b": 6.339, "c": 7.282, "beta": 115.15}, "sites": [["Cr", "4c", 0.0002, 0, 0.2517], ["Pa", "2a", 0, 0.5598, 0], ["Pa", "2b", 0, 0.4534, 0.5], ["O", "2a", 0, 0.9163, 0], ["O", "2b", 0, 0.0908, 0.5], ["O", "4c", 0.0105, 0.7195, 0.7097], ["O", "4c", 0.0181, 0.3258, 0.221], ["O", "4c", 0.2187, 0.0527, 0.8719], ["O", "4c", 0.2258, 0.0093, 0.3599]], "relaxed_in": "r²SCAN", "before_relaxation": {"source": "a calculated one from the Alexandria database", "space_group": "C2/c", "cell": {"a": 8.704, "b": 6.38, "c": 7.35, "beta": 114.83}, "sites": [["Cr", "4a", 0, 0, 0], ["Pa", "4e", 0, 0.4517, 0.25], ["O", "4e", 0, 0.094, 0.25], ["O", "8f", 0.0131, 0.3041, 0.9637], ["O", "8f", 0.2235, 0.0198, 0.6158]]}}, "notes_on_the_results": {"notes": ["The lowest orders lie so close that the rougher and the final runs rank them differently, so the kind of order isn't decided.", "The crystal's relaxation began in space group C2/c with 14 atoms in the primitive cell, and didn't keep that symmetry.", "Through its 6 O, Cr shares edges with 2 Pa, and corners with 2 Cr (Cr–O–Cr 145 to 148°) and 4 Pa. Through its 7 O, each Pa shares edges with 2 Cr and 2 Pa, and corners with 4 Cr.", "The formation energy is relative to antiferromagnetic bcc Cr, tetragonal Pa and O₂ molecules.", "Without a U, the gap in r²SCAN of a compound with moments on an open d shell can be several times too narrow."]}, "run_times": {"relaxation_and_ground_state": ["The learned potential PET-OMat, first guess at the structure, which DFT may not use (14 atoms): 9 s on 4 vCPUs (AMD EPYC).", "r²SCAN single point, 2 runs (14 atoms): 16 s (60 k-points, spin-polarised) and 19 s (128 k-points, light settings) on 4 vCPUs (Intel Xeon).", "r²SCAN single point, 25 runs (spin-polarised): from 4 s (14 atoms, 144 k-points, light settings) to 71 s (28 atoms, 120 k-points) on 16 vCPUs, summing to 7.7 min.", "r²SCAN relaxation, 3 runs (spin-polarised): from 21 s (14 atoms, 128 k-points, 6 steps) to 2.2 min (28 atoms, 64 k-points, 13 steps) on 16 vCPUs, summing to 3.1 min.", "r²SCAN single point with band energies, 3 runs (28 atoms, spin-polarised): from 35 s (36 k-points, bands at 12 k-points) to 70 s (120 k-points, bands at 21 k-points) on 16 vCPUs, summing to 2.7 min.", "r²SCAN+SOC single point with band energies (28 atoms, 36 k-points, bands at 12 k-points): 36 s on 16 vCPUs (AMD EPYC).", "Together these used 3.8 vCPU-hours."]}}